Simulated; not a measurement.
{"formula": "BaCrSe2F", "space_group": "P2_1/m", "property": "relaxed structure and formation energy", "method": {"name": "r²SCAN", "program": "dft", "known_error": "On compounds other than oxides and halides in our tests, it missed measured formation enthalpies by 0.06 eV per atom and volumes by 1.6% on average. Its competing phases and elements may have used any of our builds. Put on one zero, their energies agreed within 0.13 meV per atom in nine of ten, but about one magnetic run in fifty ended in another state."}, "notes": ["A learned potential took the relaxation's first steps, and DFT finished it. No distortion of lower symmetry was looked for, except any that an order of spins or orbitals brings, so the crystal may be unstable against one.", "The hull is built from a list of measured and predicted phases of these elements, in the same method. Most of those were relaxed by a learned potential and then loosely by DFT, which in a few left the potential's cell as it was.", "In our tests the cohesive energies of 22 transition metals missed by 0.4 eV per atom on average, and a compound carries its elements' errors in proportion.", "A label such as Se1 counts that element's sites, in the structure's order.", "Our list of phases has no other structure of this formula, so none was compared.", "r²SCAN can choose the wrong magnetic order, or give one to a crystal that really has none."], "caution": "Some of these results are doubtful; see the notes after them.", "values": {"formation_energy_eV_per_atom": -2.132, "energy_above_hull_meV_per_atom": 31, "cohesive_energy_eV_per_atom": 4.42, "band_gap_eV": 1.27, "gap_is_direct": false, "least_direct_gap_eV": 1.57, "density_g_per_cm3": 5.28, "volume_Å3_per_atom": 23.04, "magnetic_order": "ferromagnetic", "kind_of_order_is_decided_in_this_method": false, "net_moment_μB_per_formula_unit": 3.0, "dimensions_of_bonding": 3, "is_polar": false, "nearest_neighbours_Å": {"Cr–F": 1.97, "Cr–Se": 2.51, "Ba–F": 2.54}, "neighbours": {"Ba": "2 F at 2.54 Å (102° apart) and 5 Se (2 at 3.31, 1 at 3.34 and 2 at 3.39 Å) [2 more Se at 3.90 to 3.91 Å]", "Cr": "1 F at 1.97 Å and 5 Se (1 at 2.51, 2 at 2.60 and 2 at 2.61 Å) [CrFSe₅ octahedron, angles 81 to 99°]", "Se1": "2 Cr at 2.60 Å (99° apart) and 3 Ba (2 at 3.31 and 1 at 3.34 Å)", "Se2": "3 Cr (1 at 2.51 and 2 at 2.61 Å) and 2 Ba at 3.39 Å", "F": "1 Cr at 1.97 Å and 2 Ba at 2.54 Å"}, "shortest_distances_of_other_pairs_Å": {"Cr–Cr": 3.71, "Ba–Ba": 3.95}, "lowest_mixture_of_other_formulas": [{"formula": "BaCr2Se4", "space_group": "Pmmn", "share_of_atoms": 0.7, "formation_energy_eV_per_atom": -1.297, "structure_is_by_analogy": true}, {"formula": "BaF2", "space_group": "Fm-3m", "share_of_atoms": 0.3, "formation_energy_eV_per_atom": -4.183, "structure_is_from": "the Materials Project"}], "energy_above_that_mixture_meV_per_atom": 31}, "structure": {"cell": {"a": 7.198, "b": 3.954, "c": 8.444, "beta": 106.55}, "sites": [["Ba", "2e", 0.1856, 0.25, 0.3118], ["Cr", "2e", 0.3298, 0.25, 0.8355], ["Se", "2e", 0.6629, 0.25, 0.3621], ["Se", "2e", 0.6896, 0.25, 0.9678], ["F", "2e", 0.0448, 0.25, 0.7544]], "relaxed_in": "r²SCAN", "before_relaxation": {"source": "a calculated one from the Alexandria database", "space_group": "P2_1/m", "cell": {"a": 7.351, "b": 4.023, "c": 8.485, "beta": 106.21}, "sites": [["Ba", "2e", 0.1866, 0.25, 0.3135], ["Cr", "2e", 0.3293, 0.25, 0.8348], ["Se", "2e", 0.6555, 0.25, 0.3631], ["Se", "2e", 0.688, 0.25, 0.9659], ["F", "2e", 0.0431, 0.25, 0.7493]]}}, "notes_on_the_results": {"notes": ["Through its 5 Se and 2 F, Ba shares faces with 2 Ba, edges with 2 Ba and 4 Cr, and corners with 6 Cr. Through its 5 Se and 1 F, Cr shares edges with 4 Ba and 4 Cr, and corners with 6 Ba.", "The formation energy is relative to bcc Ba, antiferromagnetic bcc Cr, trigonal Se and F₂ molecules.", "The magnetic order is undecided, since the lowest states are too close to rank with confidence.", "The gap depends on the order: in r²SCAN and on the same k-points, another state, with opposed spins and no net moment, has a gap that is 0.06 eV wider.", "The band gap is indirect, from Γ to a point near k = (0.07, 0.25, −0.5). Both edges of the gap belong to the majority spin. The least direct gap within one spin lies at a point near k = (0.3, 0, 0.03). Here k is in the reciprocal axes of the conventional cell.", "Without a U, the gap in r²SCAN of a compound with moments on an open d shell can be several times too narrow."]}, "run_times": {"relaxation_and_ground_state": ["The learned potential PET-OMat, first guess at the structure, which DFT may not use (10 atoms): 10 s on 4 vCPUs (AMD EPYC).", "r²SCAN single point, 14 runs: from 7 s (10 atoms, 36 k-points, light settings) to 21 s (20 atoms, 24 k-points, spin-polarised, light settings) on 4 vCPUs (AMD EPYC), summing to 3.2 min.", "r²SCAN single point, 6 runs (spin-polarised): from 8 s (20 atoms, 24 k-points, light settings) to 21 s (20 atoms, 84 k-points) on 16 vCPUs (AMD EPYC), summing to 82 s.", "r²SCAN relaxation (10 atoms, 36 k-points, spin-polarised, 6 steps): 12 s on 16 vCPUs (AMD EPYC).", "r²SCAN single point with band energies, 3 runs (10 atoms, 168 k-points, spin-polarised): from 15 s (bands at 109 k-points) to 18 s (bands at 36 k-points) on 16 vCPUs (AMD EPYC), summing to 48 s.", "Together these used 52 vCPU-minutes."]}}